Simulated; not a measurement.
{"formula": "MgIrTaO6", "space_group": "P4_2nm", "property": "magnetic ordering temperature, exchange couplings and magnons", "method": {"name": "r²SCAN linear response, with a classical Monte Carlo", "program": "The DFT code and UppASD 6.0.2", "known_error": "On insulators it came within a fifth of the measured ordering temperature for 10 of 16 in our first test, but within a quarter for only 3 of 11 in a second, where it gave 0.5 to 5 times the measured one."}, "notes": ["The spins are turned slightly, with all the electrons free to relax, and the energy is mapped on E = −Σ J e·e over pairs of unit vectors, so a positive J favours parallel spins.", "The magnons are from linear spin-wave theory without anisotropy.", "The response is on a k-mesh of 75 points, with 372 empty bands and a smearing of 0.05 eV.", "Moments on 4d and 5d elements, here Ir, often shrink when they're turned far, which this model leaves out. Of the insulators on which we first tested this response against measurement, only one had such spins.", "The Curie–Weiss temperature is much rougher than an ordering temperature, and can have the wrong sign where couplings compete.", "A coupling's neighbours are the number of such pairs that an atom of its first site has, on average.", "With the same couplings, quantum spins S would have mean-field and Curie–Weiss temperatures (S + 1)/S times as large as these classical ones.", "An element's sites are numbered as they come in the structure.", "The values leave out spin–orbit coupling.", "The remaining notes are on the crystal's structure and ground state.", "The magnetic orders were compared without spin–orbit coupling, which is strong on Ir, and can change which is lowest.", "r²SCAN can choose the wrong magnetic order, or give one to a crystal that really has none."], "caution": "Some of these results are doubtful; see the notes after them.", "values": {"neel_temperature_K": 88, "mean_field_temperature_K": 127, "curie_weiss_temperature_K": -122, "model_keeps_the_order": true, "magnon_bandwidth_meV": 38, "fastest_magnon_speed_km_per_s": 17, "slowest_magnon_speed_km_per_s": 9.9, "mean_spins_with_what_they_induce_μB": {"Ir": 1.8}, "chief_couplings": [{"pair": "Ir–Ir", "distance_Å": 4.64, "neighbours": 4, "spins": "opposed", "J_meV": -7.03}, {"pair": "Ir–Ir", "distance_Å": 5.67, "neighbours": 4, "spins": "parallel", "J_meV": 0.64}, {"pair": "Ir–Ir", "distance_Å": 5.67, "neighbours": 4, "spins": "opposed", "J_meV": -0.61}, {"pair": "Ir–Ir", "distance_Å": 8.68, "neighbours": 16, "spins": "half opposed", "J_meV": -0.2}]}, "structure": {"cell": {"a": 4.644, "c": 9.248}, "sites": [["Mg", "2a", 0, 0, 0], ["Ir", "2a", 0, 0, 0.3314], ["Ta", "2a", 0, 0, 0.6642], ["O", "4c", 0.1906, 0.1906, 0.499], ["O", "4c", 0.1993, 0.1993, 0.1725], ["O", "4c", 0.2078, 0.2078, 0.8239]], "relaxed_in": "r²SCAN", "starting_structure": "a calculated one from the Alexandria database"}, "ground_state": {"method": "r²SCAN", "program": "dft", "energy_above_hull_meV_per_atom": 75, "magnetic_order": "antiferromagnetic"}, "notes_on_the_results": {"notes": ["In this calculation it is an insulator, with a gap of 0.44 eV. That is judged on a k-mesh, between whose points so narrow a gap may close. The moment on O3 (0.15 μB) counts as induced, and not as a spin.", "All of one atom's couplings add up to: Ir +32.9 meV. In such a sum each counts as positive where it favours this order. The model fades them out between 7 and 14 Å, and each sum is of the faded ones, though the chief couplings are given whole. In the model, parallel spins lie 32 meV per spin above this order, with the structure held.", "In the model this order is stable against every small turn, so no spiral, canting or other order lies lower.", "In our tests this response put near neighbours' couplings up to about 4 meV too far in favour of the order that it started from. With couplings as weak as these, that can decide whether the order is stable, and raise its temperature and its magnons' energies and speeds.", "The remaining notes are on the crystal's structure and ground state.", "The ground state's band edges weren't searched for again with spin–orbit coupling, so its gap with that may be too wide.", "Without a U, the gap in r²SCAN of a compound with moments on an open d shell can be several times too narrow.", "By the formula's charges, its Ir has four 5d electrons, and in an octahedron spin–orbit coupling usually leaves such an ion with no moment (J = 0). So the real crystal may well have no moments on Ir, and no order of them. In our tests K₂OsBr₆ and Ba₂YIrO₆ kept their moments even with the coupling, though both are really non-magnetic (Warzanowski et al., doi:10.1103/PhysRevB.108.125120, 2023; and Hammerath et al., arXiv:1707.06027, 2017)."]}, "run_times": {"this_property": ["r²SCAN single point (36 atoms, 32 k-points, spin-polarised, light settings): 27 s on 4 vCPUs (AMD EPYC).", "r²SCAN single point with exchange couplings (36 atoms, 75 k-points, spin-polarised): 8.4 min on 16 vCPUs (AMD EPYC).", "UppASD, classical Heisenberg Monte Carlo temperature scan with the model's ground state and spin waves (4 spins and 236 couplings per cell, supercells of some thousands of spins): 21 s on 16 vCPUs (AMD EPYC).", "Together these used 2.4 vCPU-hours."]}}